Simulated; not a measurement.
{"formula": "Pb5Mn3Cl16", "space_group": "Cm", "property": "relaxed structure and formation energy", "method": {"name": "r²SCAN+U+rVV10 (U = 1.7 eV on Mn)", "program": "dft", "known_error": "On oxides and halides with a U in our tests, it missed measured formation enthalpies by 0.03 eV per atom and volumes by 2% on average. Its competing phases and elements may have used any of our builds. Put on one zero, their energies agreed within 0.13 meV per atom in nine of ten, but about one magnetic run in fifty ended in another state."}, "notes": ["A learned potential took the relaxation's first steps, and DFT finished it. No distortion of lower symmetry was looked for, except any that an order of spins or orbitals brings, so the crystal may be unstable against one.", "The values with spin–orbit coupling rest on a further run, with no atom moved and the spins started along c. All the others leave it out. In our tests on four compounds of Pb, formation energies lay 0.12 eV per atom below measured enthalpies on average without the coupling, and 0.03 below with it.", "The hull is built from a list of measured and predicted phases of these elements, in the same method. Most of those were relaxed by a learned potential and then loosely by DFT, which in a few left the potential's cell as it was.", "The energies of the metals with a U, and of O₂, F₂ and Cl₂, each have a shift that is fitted to measured formation enthalpies.", "A label such as Pb1 counts that element's sites, in the structure's order.", "The formation energy is relative to fcc Pb, Mn's fitted energy and Cl₂'s fitted energy.", "Our list of phases has no other structure of this formula, so none was compared.", "In our tests on five chlorides and bromides, the gap in r²SCAN with a U was up to 1.5 eV too narrow.", "With spin–orbit coupling a gap in r²SCAN+U+rVV10 is usually too narrow, so it needn't be nearer the real one than the gap without.", "r²SCAN+U+rVV10 can choose the wrong magnetic order, or give one to a crystal that really has none."], "caution": "Some of these results are doubtful; see the notes after them.", "structure": {"cell": {"a": 14.192, "b": 7.829, "c": 12.622, "beta": 92.42}, "sites": [["Pb", "2a", 0, 0, 0], ["Pb", "2a", 0.1764, 0, 0.7443], ["Pb", "2a", 0.5114, 0, 0.2301], ["Pb", "4b", 0.4232, 0.2551, 0.5078], ["Mn", "2a", 0.6713, 0, 0.5005], ["Mn", "4b", 0.2519, 0.2496, 0.0128], ["Cl", "2a", 0.1824, 0, 0.1199], ["Cl", "2a", 0.3255, 0, 0.9073], ["Cl", "2a", 0.3502, 0, 0.3679], ["Cl", "2a", 0.5311, 0, 0.6243], ["Cl", "2a", 0.6852, 0, 0.1181], ["Cl", "2a", 0.8142, 0, 0.3838], ["Cl", "2a", 0.8165, 0, 0.8995], ["Cl", "2a", 0.986, 0, 0.6692], ["Cl", "4b", 0.093, 0.2676, 0.3846], ["Cl", "4b", 0.1085, 0.2524, 0.8881], ["Cl", "4b", 0.2512, 0.2704, 0.6153], ["Cl", "4b", 0.4008, 0.2652, 0.1291]], "relaxed_in": "r²SCAN+U+rVV10 (U = 1.7 eV on Mn)", "before_relaxation": {"source": "a calculated one from the Alexandria database", "space_group": "Cm", "cell": {"a": 14.292, "b": 7.979, "c": 13.158, "beta": 92.44}, "sites": [["Pb", "2a", 0, 0, 0], ["Pb", "2a", 0.1779, 0, 0.7408], ["Pb", "2a", 0.5098, 0, 0.2277], ["Pb", "4b", 0.4178, 0.252, 0.5018], ["Mn", "2a", 0.6665, 0, 0.4975], ["Mn", "4b", 0.2506, 0.2496, 0.0057], ["Cl", "2a", 0.1841, 0, 0.1087], ["Cl", "2a", 0.3217, 0, 0.9024], ["Cl", "2a", 0.3503, 0, 0.3601], ["Cl", "2a", 0.5268, 0, 0.6134], ["Cl", "2a", 0.6802, 0, 0.1038], ["Cl", "2a", 0.8088, 0, 0.3872], ["Cl", "2a", 0.8165, 0, 0.9011], ["Cl", "2a", 0.9923, 0, 0.6461], ["Cl", "4b", 0.0871, 0.2756, 0.3822], ["Cl", "4b", 0.1095, 0.2427, 0.8846], ["Cl", "4b", 0.2444, 0.2691, 0.6062], ["Cl", "4b", 0.399, 0.2573, 0.1163]]}}, "values": {"formation_energy_eV_per_atom": -1.404, "energy_above_hull_meV_per_atom": 78, "band_gap_eV": 3.43, "gap_is_direct": false, "least_direct_gap_eV": 3.52, "density_g_per_cm3": 4.19, "volume_Å3_per_atom": 29.19, "magnetic_order": "ferrimagnetic", "kind_of_order_is_decided_in_this_method": false, "net_moment_μB_per_formula_unit": 5.0, "formation_energy_with_spin_orbit_eV_per_atom": -1.339, "band_gap_with_spin_orbit_eV": 3.06, "dimensions_of_bonding": 3, "is_polar": true, "nearest_neighbours_Å": {"Mn–Cl": 2.52, "Pb–Cl": 2.83}, "neighbours": {"Pb1, Pb2, Pb3 and Pb4": "6 Cl at 2.83 to 2.94 Å [PbCl₆ octahedron, angles 77 to 106°]", "Mn1 and Mn2": "6 Cl at 2.52 to 2.61 Å [MnCl₆ octahedron, angles 82 to 99°]", "Cl1, Cl2, Cl5 and Cl7": "2 Mn at 2.57 to 2.61 Å and 1 Pb at 2.85 to 2.94 Å", "Cl3 and Cl8": "3 Pb at 2.83 to 2.93 Å", "Cl4, Cl6, Cl9, Cl10, Cl11 and Cl12": "1 Mn at 2.52 to 2.58 Å and 2 Pb at 2.84 to 2.93 Å"}, "shortest_distances_of_other_pairs_Å": {"Pb–Pb": 3.83, "Mn–Mn": 3.91}, "lowest_mixture_of_other_formulas": [{"formula": "PbCl2", "space_group": "Pnma", "share_of_atoms": 0.625, "formation_energy_eV_per_atom": -1.389, "structure_is_from": "the Materials Project"}, {"formula": "MnCl2", "space_group": "R-3m", "share_of_atoms": 0.375, "formation_energy_eV_per_atom": -1.635, "structure_is_from": "the Materials Project"}], "energy_above_that_mixture_meV_per_atom": 78}, "notes_on_the_results": {"notes": ["Through its 6 Cl, each Pb shares edges with 1 to 3 Pb and 1 to 4 Mn, and corners with 2 to 4 Pb (Pb–Cl–Pb 116 to 125°) and 0 to 4 Mn. Through its 6 Cl, Mn1 shares edges with 5 Pb, and corners with 2 Pb. Through its 6 Cl, Mn2 shares edges with 3 Pb and 2 Mn, and corners with 2 Pb.", "The magnetic order is undecided, since the lowest states are too close to rank with confidence.", "The gap depends on the order: in r²SCAN+U+rVV10 and on the same k-points, another state, with opposed spins and no net moment, has a gap that is 0.06 eV wider.", "Occupations of the d shells' natural orbitals, out of 1 for each spin, with U = 1.7 eV on Mn: Mn1, majority 1.00 × 3, 0.99 × 2 and minority 0.09 × 2, 0.02 × 3; Mn2, majority 1.00 × 4, 0.99 and minority 0.09, 0.08, 0.03, 0.02 × 2.", "The band gap runs from the top of the valence bands at a point near k = (1, 0.32, 0) in the majority spin to the bottom of the conduction bands at Γ in the other. The least direct gap within one spin lies at Γ. Here k is in the reciprocal axes of the conventional cell."]}, "run_times": {"relaxation_and_ground_state": ["The learned potential PET-OMat, first guess at the structure, which DFT may not use (24 atoms): 13 s on 4 vCPUs (AMD EPYC).", "r²SCAN+U+rVV10 single point, 23 runs (spin-polarised): from 10 s (48 atoms, 9 k-points, light settings) to 56 s (24 atoms, 70 k-points) on 16 vCPUs, summing to 9.0 min.", "r²SCAN+U+rVV10 relaxation (24 atoms, 18 k-points, spin-polarised, 6 steps): 40 s on 16 vCPUs (Intel Xeon).", "r²SCAN+U+rVV10 single point with band energies, 3 runs (24 atoms, spin-polarised): from 23 s (15 k-points, bands at 12 k-points) to 1.7 min (70 k-points, bands at 46 k-points) on 16 vCPUs (Intel Xeon), summing to 3.3 min.", "r²SCAN+U+rVV10+SOC single point with band energies, 2 runs (24 atoms, 15 k-points): 62 s (bands at 12 k-points) and 73 s (with a search for the band edges over many further k-points) on 16 vCPUs (Intel Xeon).", "Together these used 4.1 vCPU-hours."]}}